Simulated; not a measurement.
{"formula": "CaSc2Ni9", "space_group": "R-3m", "property": "relaxed structure and formation energy", "method": {"name": "r²SCAN", "program": "dft", "known_error": "On magnetic metals in our tests, it missed measured formation enthalpies by 0.08 eV per atom and volumes by 2% on average. Its competing phases and elements may have used any of our builds. Put on one zero, their energies agreed within 0.13 meV per atom in nine of ten, but about one magnetic run in fifty ended in another state."}, "notes": ["A learned potential took the relaxation's first steps, and DFT finished it. No distortion of lower symmetry was looked for, except any that an order of spins or orbitals brings, so the crystal may be unstable against one.", "The hull is built from a list of measured and predicted phases of these elements, in the same method. Most of those were relaxed by a learned potential and then loosely by DFT, which in a few left the potential's cell as it was.", "In our tests the cohesive energies of 22 transition metals missed by 0.4 eV per atom on average, and a compound carries its elements' errors in proportion.", "The states at the Fermi level are averaged over about 0.1 eV.", "A label such as Ni1 counts that element's sites, in the structure's order.", "The formation energy is relative to fcc Ca, hcp Sc (ferromagnetic in r²SCAN, unlike the real metal; the moments lower that metal by about 40 meV per Sc atom) and ferromagnetic fcc Ni.", "Our list of phases has no other structure of this formula, so none was compared."], "caution": "Some of these results are doubtful; see the notes after them.", "structure": {"cell": {"a": 4.847, "c": 23.497}, "sites": [["Ca", "3a", 0, 0, 0], ["Sc", "6c", 0, 0, 0.1403], ["Ni", "3b", 0, 0, 0.5], ["Ni", "6c", 0, 0, 0.3332], ["Ni", "18h", 0.165, 0.835, 0.249]], "relaxed_in": "r²SCAN", "before_relaxation": {"source": "a calculated one from the Open Quantum Materials Database", "space_group": "R-3m", "cell": {"a": 4.878, "c": 23.634}, "sites": [["Ca", "3a", 0, 0, 0], ["Sc", "6c", 0, 0, 0.1405], ["Ni", "3b", 0, 0, 0.5], ["Ni", "6c", 0, 0, 0.3331], ["Ni", "18h", 0.1649, 0.8351, 0.2485]]}}, "values": {"formation_energy_eV_per_atom": -0.313, "energy_above_hull_meV_per_atom": 0, "cohesive_energy_eV_per_atom": 4.65, "band_gap_eV": 0.0, "states_at_fermi_level_per_eV_per_atom": 0.71, "unenhanced_sommerfeld_coefficient_mJ_per_K2_per_mol_of_atoms": 1.68, "density_g_per_cm3": 6.86, "volume_Å3_per_atom": 13.28, "magnetic_order": "ferromagnetic", "kind_of_order_is_decided_in_this_method": true, "net_moment_μB_per_formula_unit": 2.41, "dimensions_of_bonding": 3, "is_polar": false, "nearest_neighbours_Å": {"Ni–Ni": 2.4, "Sc–Ni": 2.76, "Ca–Ni": 2.8}, "neighbours": {"Ca": "18 Ni (6 at 2.80 and 12 at 3.13 Å) and 2 Sc at 3.30 Å", "Sc": "12 Ni (6 at 2.76, 3 at 2.87 and 3 at 2.90 Å), 3 Sc at 3.06 Å and 1 Ca at 3.30 Å", "Ni1": "6 Ni at 2.40 Å and 6 Sc at 2.87 Å [icosahedron]", "Ni2": "9 Ni (3 at 2.42, 3 at 2.44 and 3 at 2.80 Å) and 3 Ca at 2.80 Å", "Ni3": "7 Ni at 2.40 to 2.45 Å, 3 Sc (2 at 2.76 and 1 at 2.90 Å) and 2 Ca at 3.13 Å [icosahedron]"}, "lowest_mixture_of_other_formulas": [{"formula": "ScNi3", "space_group": "R-3m", "share_of_atoms": 0.667, "formation_energy_eV_per_atom": -0.401, "structure_is_by_analogy": true}, {"formula": "CaNi3", "space_group": "R-3m", "share_of_atoms": 0.333, "formation_energy_eV_per_atom": -0.115, "structure_is_from": "the Materials Project"}], "energy_above_that_mixture_meV_per_atom": -7}, "notes_on_the_results": {"notes": ["The relaxed crystal is itself among the listed phases, one from OQMD.", "DFT often gives a metal weak moments that the real one lacks, so this one's may not be real."]}, "run_times": {"relaxation_and_ground_state": ["The learned potential PET-OMat, first guess at the structure, which DFT may not use (12 atoms): 6 s on 4 vCPUs (AMD EPYC).", "r²SCAN single point, 8 runs (12 atoms): from 11 s (256 k-points, light settings) to 37 s (256 k-points, spin-polarised, light settings) on 4 vCPUs, summing to 3.2 min.", "r²SCAN single point, 9 runs (spin-polarised): from 15 s (12 atoms, 256 k-points, light settings) to 37 s (24 atoms, 392 k-points) on 16 vCPUs (AMD EPYC), summing to 3.0 min.", "r²SCAN relaxation, 2 runs (spin-polarised, 5 steps): 19 s (12 atoms, 256 k-points) and 26 s (24 atoms, 128 k-points) on 16 vCPUs (AMD EPYC).", "r²SCAN single point with band energies (12 atoms, 784 k-points, bands at 154 k-points, spin-polarised): 38 s on 16 vCPUs (AMD EPYC).", "Together these used 84 vCPU-minutes."]}}